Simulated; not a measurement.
{"material": "amorphous SiO₂/largely crystalline HfO₂ with an oxide layer of 75% Al and 25% Ga", "family": "dipole layers between amorphous silica and largely crystalline hafnia", "design": {"dopant": "Ga", "codopant": "Al", "share": 75}, "added_cations_1e14_per_cm2": {"Al": 5.44, "Ga": 1.81}, "method": "Learned potentials made this structure. NEP89 quenched the two films, and PET-MAD relaxed them, and then, with every mass set to 25 u, melted the middle of the stack at 5000 K, held it at 3200 K for 4.5 ps, cooled it to 1400 K in 9 ps and then to 100 K, and relaxed it. r²SCAN at 500 eV (PAW, Γ point, dipole correction) then relaxed it for up to 12 steps, towards 0.12 eV/Å. Atoms tagged 0 stayed where the potentials put them, and those tagged 2 moved as one body. The undoped stacks' and crystalline oxides' values were calculated beforehand in the DFT code, with the same PAW files. A threshold shift is the vacuum step of a blank, which is the same stack with a layer of HfO₂, less this stack's.", "check_against_measurements": "This method missed its check: for six elements, differences between mean shifts were 0.32 V off, where 0.25 was allowed and predicting no change gives 0.44. That supports a large change's direction, and not its size. The other quantities are unchecked. Measured with Al alone, in other stacks: +40 mV for each 10¹⁴/cm² (Suarez-Segovia et al., IEEE Electron Device Letters), and +0.12 V for 0.56 nm of its oxide (Zheng et al., IEEE Transactions on Electron Devices, 2022). No measured shift was compared for Ga.", "limits": "There is no silicon channel, gate metal or fixed charge, and the layer was put at the interface by hand. The potentials have no explicit long-range electrostatics. PET-MAD's energies favour large dipoles more than r²SCAN's do, so it probably exaggerates differences between layers. The slab's free faces can set its gap. The melt's height is fixed by an assumed volume for each oxide, which the added thickness mostly repeats.", "note": "This is one small glass. Its step scatters from glass to glass by 0.6 to 1.2 V, depending on the layer, so only the mean of many is a prediction. A state's shares are as the DFT code divides it among the atoms, and another division would give other shares.", "zero_of_the_shifts": "The blank only adds HfO₂ to HfO₂, which should shift nothing, yet its vacuum step lies 0.26 ± 0.05 V from that of the stack with no layer, for an unknown cause. So the zero of these shifts is unsure by about that much, and those from the blank were mostly more negative than the measured ones.", "threshold_shift_of_all_cells_V": {"mean": 0.193, "standard_error": 0.076, "cells": 128, "mean_from_the_stack_with_no_layer": 0.458}, "r2SCAN": {"vacuum_step_hafnia_less_silica_eV": -1.454, "slab_gap_eV": 4.493, "highest_filled_state_shares": {"O": 0.95, "Si": 0.0, "Hf": 0.04, "Ga": 0.0, "Al": 0.0}, "lowest_empty_state_shares": {"O": 0.39, "Si": 0.0, "Hf": 0.61, "Ga": 0.0, "Al": 0.0}, "threshold_shift_V": 0.283, "largest_force_left_eV_per_angstrom": 0.29, "dopants": {"Al": {"effective_coordination_number": 4.16, "oxygen_bond_angstrom": 1.794, "share_of_its_oxygens_on_Si": 0.45, "share_of_its_oxygens_on_Hf": 0.68}, "Ga": {"effective_coordination_number": 4.16, "oxygen_bond_angstrom": 1.888, "share_of_its_oxygens_on_Si": 0.22, "share_of_its_oxygens_on_Hf": 0.67}}, "Si_O_Si_bridges": 42, "oxygens_on_one_Si": 12, "O_O_bonds": 0}, "structure_from_the_learned_potentials": {"cell_angstrom": [10.5, 10.5, 28.0], "elements": "O O O O O Si Si O O O O O O O Si O O Si O O O Si Si Si Si O O Si O O O Si O Si O O O O O O O Si O O O Si O Si O O Si Si O O Si O Si O O Si Si O O O Si O Si O O Si O Si Hf Hf Hf Hf Hf O O O O Hf O O Hf O Hf Hf Hf O O O O Hf O Hf O O O O O O O O O O O O O O O Hf Hf O Hf O Hf O O O Hf O Hf O O O O Hf O Hf O Hf Hf Hf O O O O O O O O O Hf Ga O Al Al O O O Al O Ga O Al O O Al Al O O O O", "tags": "11101111001111100001111010001011000001101101100001000001001011000110000121212121212221212211122211122221221121121221221211112211111121221221221111111111111111111111", "positions_angstrom": [[6.902, 2.702, 14.824], [2.922, 7.92, 10.486], [2.296, 4.533, 9.769], [6.349, 4.383, 5.546], [7.058, 8.889, 9.204], [3.911, 7.6, 11.78], [2.851, 3.218, 10.548], [5.068, 6.582, 11.206], [3.03, 7.819, 5.899], [0.044, 4.913, 8.277], [10.434, 0.363, 9.68], [7.435, 5.428, 14.703], [8.488, 9.727, 11.597], [7.073, 4.805, 10.976], [5.198, 9.917, 13.69], [4.617, 9.996, 6.067], [5.6, 1.878, 5.553], [1.66, 4.864, 8.333], [2.139, 3.711, 7.301], [3.117, 6.404, 12.674], [7.627, 7.295, 11.186], [7.657, 3.331, 10.63], [2.528, 8.96, 9.272], [7.954, 4.515, 5.811], [6.522, 6.254, 10.604], [3.749, 8.804, 8.248], [10.024, 2.492, 7.232], [2.183, 3.877, 5.68], [3.959, 2.368, 9.743], [4.959, 3.397, 7.626], [0.764, 0.226, 12.216], [8.854, 5.152, 15.341], [3.728, 3.622, 5.25], [8.817, 10.15, 5.947], [9.662, 0.844, 5.215], [1.021, 2.878, 5.085], [1.15, 9.013, 8.245], [9.098, 0.993, 13.796], [6.405, 6.385, 8.986], [2.187, 6.271, 7.738], [1.578, 2.242, 10.791], [3.342, 4.826, 13.171], [5.723, 0.973, 8.025], [9.537, 8.398, 9.657], [2.441, 10.364, 10.106], [6.803, 7.678, 8.098], [1.872, 5.429, 5.272], [10.202, 9.527, 8.729], [5.679, 7.827, 6.929], [3.798, 0.198, 14.039], [5.149, 3.364, 5.998], [10.038, 2.383, 5.604], [9.385, 9.998, 7.448], [8.171, 4.303, 7.426], [5.798, 0.552, 6.443], [6.526, 2.623, 9.737], [9.48, 3.697, 8.174], [8.848, 3.365, 5.065], [10.162, 5.978, 14.799], [4.233, 8.568, 6.734], [8.131, 8.648, 10.468], [9.009, 3.329, 9.682], [7.244, 10.468, 6.064], [8.555, 5.945, 5.294], [9.135, 7.288, 6.014], [3.416, 3.765, 11.961], [5.285, 2.333, 8.802], [8.223, 7.359, 7.372], [0.26, 7.228, 6.191], [1.817, 6.752, 6.227], [8.934, 8.699, 5.212], [1.164, 0.692, 10.671], [0.843, 1.33, 22.499], [5.01, 4.649, 18.599], [3.437, 3.081, 21.414], [10.022, 8.458, 18.76], [8.685, 6.58, 21.391], [0.609, 8.691, 16.998], [2.321, 4.829, 21.119], [6.168, 9.352, 18.294], [7.566, 4.831, 21.106], [2.159, 10.072, 17.713], [4.808, 3.085, 22.888], [7.25, 10.075, 22.924], [6.102, 1.329, 22.51], [0.876, 3.163, 18.937], [3.438, 6.582, 21.412], [10.09, 1.651, 15.539], [8.683, 10.08, 21.39], [1.994, 3.078, 22.935], [8.824, 6.553, 19.274], [3.292, 8.332, 17.46], [10.117, 8.613, 13.898], [6.102, 4.83, 22.508], [10.052, 3.08, 22.866], [0.847, 4.828, 22.501], [8.708, 5.304, 17.023], [8.907, 10.181, 19.196], [3.639, 6.422, 19.221], [4.847, 1.337, 20.929], [4.848, 8.331, 20.927], [7.251, 6.58, 22.922], [1.993, 6.581, 22.928], [0.728, 1.164, 17.351], [7.567, 8.33, 21.103], [10.094, 1.334, 20.909], [8.833, 2.16, 17.095], [3.406, 4.725, 17.299], [10.095, 8.334, 20.911], [6.178, 2.954, 18.8], [1.809, 4.84, 13.82], [6.104, 8.328, 22.506], [4.756, 8.182, 18.86], [7.25, 3.082, 22.924], [0.846, 8.331, 22.499], [0.784, 6.65, 18.773], [3.436, 10.084, 21.411], [4.806, 10.084, 22.883], [2.109, 6.98, 15.5], [1.992, 10.081, 22.932], [1.285, 7.027, 13.81], [5.972, 4.226, 16.71], [4.92, 1.325, 18.739], [3.736, 10.074, 19.276], [10.053, 6.582, 22.865], [4.807, 6.582, 22.887], [3.678, 3.011, 19.202], [2.293, 6.478, 17.451], [0.994, 0.039, 15.058], [7.103, 9.748, 16.586], [6.075, 6.49, 18.358], [10.146, 4.835, 18.731], [8.684, 3.081, 21.391], [2.211, 2.992, 17.478], [2.319, 1.333, 21.116], [10.095, 4.829, 20.913], [9.008, 10.312, 16.046], [2.322, 8.334, 21.118], [4.845, 4.835, 20.928], [0.916, 4.834, 16.969], [10.051, 10.086, 22.865], [7.566, 1.33, 21.113], [6.229, 1.029, 17.113], [9.888, 1.487, 18.833], [7.037, 2.684, 16.946], [4.784, 8.723, 12.589], [7.438, 1.707, 13.411], [0.78, 4.399, 15.195], [9.591, 3.679, 15.054], [1.415, 2.772, 15.554], [5.926, 9.298, 15.071], [9.642, 10.068, 12.835], [0.987, 9.873, 19.222], [2.126, 10.247, 13.612], [6.271, 0.459, 13.124], [6.09, 4.298, 14.924], [4.573, 4.647, 14.154], [7.88, 2.61, 12.014], [7.75, 6.605, 17.859], [10.309, 9.25, 15.538], [8.348, 8.121, 17.236], [8.914, 3.232, 19.336], [2.154, 8.561, 12.98], [3.364, 1.269, 17.376]]}, "structure_after_r2SCAN": {"cell_angstrom": [10.5, 10.5, 28.0], "elements": "O O O O O Si Si O O O O O O O Si O O Si O O O Si Si Si Si O O Si O O O Si O Si O O O O O O O Si O O O Si O Si O O Si Si O O Si O Si O O Si Si O O O Si O Si O O Si O Si Hf Hf Hf Hf Hf O O O O Hf O O Hf O Hf Hf Hf O O O O Hf O Hf O O O O O O O O O O O O O O O Hf Hf O Hf O Hf O O O Hf O Hf O O O O Hf O Hf O Hf Hf Hf O O O O O O O O O Hf Ga O Al Al O O O Al O Ga O Al O O Al Al O O O O", "tags": "11101111001111100001111010001011000001101101100001000001001011000110000121212121212221212211122211122221221121121221221211112211111121221221221111111111111111111111", "positions_angstrom": [[6.415, 2.627, 14.637], [2.871, 7.738, 10.34], [2.273, 4.469, 9.763], [6.349, 4.383, 5.546], [6.99, 8.943, 9.104], [3.806, 7.38, 11.637], [2.811, 3.108, 10.475], [5.039, 6.389, 11.207], [3.03, 7.819, 5.899], [0.044, 4.913, 8.277], [10.415, 0.363, 9.646], [7.063, 5.295, 14.209], [8.25, 9.924, 11.34], [7.263, 4.868, 10.952], [4.89, 9.785, 13.546], [4.617, 9.996, 6.067], [5.6, 1.878, 5.553], [1.66, 4.864, 8.333], [2.139, 3.711, 7.301], [2.891, 6.22, 12.436], [7.516, 7.412, 11.172], [7.637, 3.328, 10.602], [2.506, 8.906, 9.257], [7.954, 4.515, 5.811], [6.532, 6.242, 10.607], [3.749, 8.804, 8.248], [10.024, 2.492, 7.232], [2.183, 3.877, 5.68], [3.872, 2.243, 9.633], [4.959, 3.397, 7.626], [0.544, 0.201, 12.206], [8.472, 4.935, 14.845], [3.728, 3.622, 5.25], [8.817, 10.15, 5.947], [9.662, 0.844, 5.215], [1.021, 2.878, 5.085], [1.15, 9.013, 8.245], [8.671, 0.766, 13.645], [6.402, 6.399, 8.996], [2.187, 6.271, 7.738], [1.526, 2.171, 10.764], [3.077, 4.67, 13.009], [5.723, 0.973, 8.025], [9.49, 8.406, 9.654], [2.368, 10.23, 10.218], [6.803, 7.678, 8.098], [1.872, 5.429, 5.272], [10.202, 9.527, 8.729], [5.679, 7.827, 6.929], [3.478, 0.002, 13.942], [5.149, 3.364, 5.998], [10.038, 2.383, 5.604], [9.385, 9.998, 7.448], [8.171, 4.303, 7.426], [5.798, 0.552, 6.443], [6.426, 2.744, 9.737], [9.48, 3.697, 8.174], [8.848, 3.365, 5.065], [9.782, 5.722, 14.274], [4.233, 8.568, 6.734], [8.024, 8.709, 10.354], [8.998, 3.262, 9.667], [7.244, 10.468, 6.064], [8.555, 5.945, 5.294], [9.135, 7.288, 6.014], [3.445, 3.594, 11.871], [5.252, 2.32, 8.782], [8.223, 7.359, 7.372], [0.26, 7.228, 6.191], [1.817, 6.752, 6.227], [8.934, 8.699, 5.212], [1.1, 0.629, 10.695], [-0.081, 1.02, 22.03], [4.214, 4.455, 18.282], [2.514, 2.771, 20.945], [9.171, 8.044, 18.282], [7.762, 6.271, 20.922], [-0.056, 8.026, 16.603], [1.398, 4.519, 20.65], [5.207, 9.424, 18.003], [6.642, 4.522, 20.637], [1.446, 9.818, 17.244], [3.885, 2.775, 22.419], [6.327, 9.765, 22.455], [5.179, 1.019, 22.041], [0.1, 2.912, 18.569], [2.515, 6.272, 20.942], [9.674, 1.459, 15.254], [7.76, 9.77, 20.921], [1.071, 2.768, 22.466], [7.908, 6.1, 18.808], [2.586, 8.097, 16.976], [9.72, 8.463, 13.53], [5.179, 4.52, 22.039], [9.129, 2.77, 22.397], [-0.076, 4.518, 22.032], [8.296, 5.113, 16.502], [7.96, 9.881, 18.662], [2.744, 6.219, 18.794], [3.924, 1.027, 20.46], [3.924, 8.021, 20.458], [6.328, 6.271, 22.453], [1.07, 6.271, 22.459], [0.203, 1.038, 17.033], [6.644, 8.02, 20.634], [9.171, 1.024, 20.44], [8.326, 1.974, 16.655], [2.811, 4.495, 16.873], [9.172, 8.024, 20.442], [5.285, 2.73, 18.33], [1.476, 4.579, 13.407], [5.181, 8.018, 22.037], [3.973, 7.94, 18.418], [6.327, 2.772, 22.455], [-0.077, 8.022, 22.03], [-0.052, 6.301, 18.432], [2.512, 9.774, 20.942], [3.883, 9.774, 22.414], [1.639, 6.652, 15.076], [1.069, 9.771, 22.463], [0.912, 6.783, 13.371], [5.85, 4.449, 16.568], [4.286, 0.898, 18.262], [2.801, 9.793, 18.856], [9.13, 6.272, 22.396], [3.883, 6.272, 22.418], [2.843, 2.797, 18.819], [1.49, 6.271, 17.048], [0.694, -0.404, 15.044], [6.665, 9.594, 16.497], [5.242, 6.366, 18.048], [9.379, 4.51, 18.296], [7.76, 2.771, 20.922], [1.571, 2.759, 17.185], [1.396, 1.023, 20.647], [9.172, 4.519, 20.444], [8.637, 9.979, 15.92], [1.398, 8.024, 20.649], [3.922, 4.525, 20.459], [0.345, 4.525, 16.549], [9.127, 9.776, 22.396], [6.643, 1.02, 20.644], [5.786, 0.918, 16.762], [9.188, 1.11, 18.394], [6.534, 2.604, 16.756], [4.516, 8.565, 12.479], [7.046, 1.61, 13.259], [0.378, 4.13, 14.733], [9.17, 3.441, 14.597], [0.97, 2.496, 15.12], [5.627, 9.159, 14.889], [9.373, 9.999, 12.62], [0.003, 9.625, 18.605], [1.837, 9.971, 13.551], [5.896, 0.366, 12.925], [5.742, 4.261, 14.723], [4.167, 4.6, 14.148], [7.709, 2.557, 11.974], [6.872, 6.059, 17.312], [9.826, 8.896, 15.217], [7.474, 7.728, 16.943], [8.05, 2.866, 18.859], [1.785, 8.382, 12.737], [2.768, 0.983, 16.954]]}, "run_times": ["melt and quench of 2 cells with the learned potential PET-MAD, 64 runs (164 atoms): 2,020 to 6,448 s each on 4 vCPUs (AMD EPYC, Intel Xeon).", "r²SCAN relaxation, 128 runs (164 atoms): 102 to 666 s each on 16 vCPUs (AMD EPYC, Intel Xeon).", "HSE06 single point, 4 runs (164 atoms): 408 to 1,128 s each on 16 vCPUs (AMD EPYC, Intel Xeon)."]}